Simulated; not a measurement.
{"material": "ReO₃ on β-Ga₂O₃(100)", "family": "contacts to zinc oxide and gallium oxide", "design": {"semiconductor": "beta-Ga2O3", "face": "(100)", "contact": "ReO3"}, "name": "ReO₃ on β-Ga₂O₃(100)", "semiconductor": "beta-Ga2O3", "semiconductor_face": "(100)", "contact": "ReO3", "contact_structure": "relaxed from COD 1010031", "contact_space_group": "Pm-3m", "spin": "none, so any magnetic order is left out", "terminating_element": null, "segregated_element": null, "method": "Periodic cells of alternating semiconductor and contact, each with two interfaces and its own orientation of the contact, which takes the strain. The learned potential PET-MAD chose each cell's endings and arrangement. The DFT code then relaxed all but the semiconductor's middle in r²SCAN (PAW, 480 eV). A barrier joins r²SCAN's Fermi level to the bulk's HSE06 band edges through the electrostatic potential in that middle. It and the interface energy are means of the cell's two interfaces. The interface energy is against the bulk semiconductor and the strained contact, whose strain energy is the learned potential's, at the chemical potentials given, which are in the middle of any range that is left free, and against the pure element for any added atoms. That with no reservoir has each cell at the potentials that favour it least, of those that the two crystals allow. A relaxation has settled once its forces are under 0.12 eV/Å and the next step promises under 0.03 eV, or once they are under 0.35 eV/Å and two steps have gained under 0.03 eV.", "check_against_measurements": {"summary": "This method failed its comparison with measurements on such contacts. Against published electron barriers of 28 contacts on ZnO and β-Ga₂O₃, it was 0.57 eV off (root mean square), and 0.28 eV too low on average. The difference between two contacts was 0.75 eV off, which is worse than the 0.25 eV of predicting none, as it makes barriers vary with the metal far more than measured ones do. Compounds and interface energies are unchecked. That comparison came before the search was made to favour stoichiometric faces, and a rerun of most of its cases was still worse than predicting none. The calculated gaps of ZnO and β-Ga₂O₃ are only 2.50 and 4.19 eV, against a measured 3.35 (as quoted in Allen's thesis, University of Canterbury, 2008) and 4.88 (as quoted by Mock et al., Physical Review B 96, 245205, 2017), so hole barriers are probably too low. So these values are this method's, and aren't known to be a real contact's.", "properties": {}}, "notes": ["with one cell, the barrier is that of the arrangement found, and another search could give a different one", "every interface is clean and at 0 K; the search lets the outer 3 to 4 Å of each crystal mix, which for a reactive metal can take up most or all of the contact, as that may be only 11 Å thick", "the search is short and can miss the lowest arrangement, and the barriers have no image lowering or band bending", "the k-mesh is shifted to leave out the zone's centre, so states at a band's very edge aren't sampled; a negative barrier means that the Fermi level lies in the band, and its size is rough"], "caution": "Some of these results are doubtful; see the notes after them.", "electron_barrier_eV": 3.17, "hole_barrier_eV": 1.01, "hse06_band_gap_eV": 4.19, "interface_energy_J_per_m2": 1.22, "interface_energy_with_no_reservoir_J_per_m2": 1.88, "values_are": "means over the cells", "cells_without_a_result": 0, "barrier_standard_error_eV": 0.27, "barrier_standard_error_is": "from the 0.27 eV by which such a contact's cells usually scatter", "chemical_potentials_against_the_elements_eV": {"Ga": -3.45, "O": -1.18, "Re": -3.53}, "cells": [{"contact_face": "(100)", "contact_strains_percent": [2.6, -1.9], "area_angstrom2": 70.6, "formula": "Ga64O146Re15", "electron_barrier_eV": 3.17, "hole_barrier_eV": 1.01, "interface_energy_J_per_m2": 1.22, "k_mesh": [4, 4, 1], "largest_force_eV_per_angstrom": 0.109, "relaxation_settled": true, "thickest_mixed_layer_angstrom": 0.0, "contact_atoms": 65, "contact_atoms_over_3.6_angstrom_from_the_semiconductors": 55, "structure_from_the_learned_potential": {"lattice_angstrom": [[6.077, 5.808, 0.0], [-6.077, 5.808, 0.0], [-0.733, 1.997, 38.397]], "species": ["O", "O", "O", "O", "O", "O", "O", "O", "O", "O", "Re", "Re", "Re", "Re", "Re", "O", "O", "O", "O", "O", "O", "O", "O", "O", "O", "O", "O", "Ga", "O", "Ga", "Ga", "Ga", "Ga", "Ga", "Ga", "Ga", "O", "O", "O", "O", "O", "O", "O", "O", "Ga", "Ga", "Ga", "Ga", "Ga", "Ga", "Ga", "Ga", "O", "O", "O", "O", "O", "O", "O", "O", "O", "O", "O", "O", "O", "O", "O", "O", "Ga", "Ga", "Ga", "Ga", "Ga", "Ga", "Ga", "Ga", "O", "O", "O", "O", "O", "O", "O", "O", "Ga", "Ga", "Ga", "Ga", "Ga", "Ga", "Ga", "Ga", "O", "O", "O", "O", "O", "O", "O", "O", "O", "O", "O", "O", "O", "O", "O", "O", "Ga", "Ga", "Ga", "Ga", "Ga", "Ga", "Ga", "Ga", "O", "O", "O", "O", "O", "O", "O", "O", "Ga", "Ga", "Ga", "Ga", "Ga", "Ga", "Ga", "Ga", "O", "O", "O", "O", "O", "O", "O", "O", "O", "O", "O", "O", "O", "O", "O", "O", "Ga", "Ga", "Ga", "Ga", "Ga", "Ga", "Ga", "Ga", "O", "O", "O", "O", "O", "O", "O", "O", "Ga", "Ga", "Ga", "Ga", "Ga", "Ga", "Ga", "O", "Ga", "O", "O", "O", "O", "O", "O", "O", "O", "O", "O", "O", "O", "Re", "Re", "Re", "Re", "Re", "O", "O", "O", "O", "O", "O", "O", "O", "O", "O", "O", "O", "O", "O", "O", "O", "O", "O", "O", "O", "Re", "Re", "Re", "Re", "Re", "O", "O", "O", "O", "O", "O", "O", "O", "O", "O"], "cartesian_positions_angstrom": [[-2.061, 10.003, -15.49], [1.526, 8.845, -15.914], [1.654, 3.015, -15.531], [0.395, 5.362, -15.251], [-0.837, 1.88, -15.784], [-1.972, 4.196, -15.577], [2.835, 6.532, -15.622], [-0.827, 7.664, -15.418], [0.419, 11.173, -15.469], [-3.27, 6.503, -15.311], [-3.953, 4.764, -15.432], [-0.274, 3.623, -15.375], [4.565, 5.989, -15.422], [0.948, 7.151, -15.387], [-2.703, 8.279, -15.251], [-3.797, 4.345, -13.792], [4.683, 6.084, -13.733], [1.26, 7.401, -13.746], [-2.661, 8.364, -13.558], [-0.215, 3.312, -13.702], [-1.526, 1.703, -10.954], [1.52, 1.69, -10.977], [1.522, 4.204, -10.958], [-1.527, 4.208, -10.93], [-1.505, 7.492, -10.953], [1.522, 7.505, -10.915], [-1.514, 10.004, -10.944], [-0.004, 2.951, -10.734], [1.511, 10.008, -10.905], [3.045, 2.936, -10.74], [-3.044, 2.952, -10.693], [0.001, 8.746, -10.684], [1.524, 5.846, -10.074], [4.56, 5.857, -10.096], [-1.516, 5.856, -10.066], [-4.558, 5.866, -10.076], [3.048, 5.861, -9.017], [0.006, 5.861, -9.007], [-0.004, 0.067, -9.018], [-3.04, 5.875, -9.009], [0.004, 2.921, -8.82], [3.039, 2.917, -8.822], [-3.035, 2.922, -8.791], [-0.003, 8.726, -8.786], [1.522, 2.95, -7.804], [-1.508, 2.951, -7.793], [-1.53, 8.759, -7.789], [1.521, 8.759, -7.782], [3.04, 5.762, -7.07], [0.002, 5.76, -7.064], [-0.002, 11.572, -7.071], [-3.038, 5.762, -7.065], [1.523, 4.56, -6.935], [-1.516, 4.563, -6.93], [4.556, 4.563, -6.928], [-4.558, 4.567, -6.929], [-4.558, 7.158, -6.857], [4.561, 7.155, -6.855], [1.521, 7.151, -6.853], [-1.523, 7.154, -6.853], [-3.038, 5.97, -5.031], [0.001, 0.163, -5.032], [0.001, 5.97, -5.032], [3.039, 5.971, -5.032], [-3.038, 8.578, -4.931], [0.0, 2.77, -4.931], [0.0, 8.578, -4.931], [3.038, 8.578, -4.931], [-1.519, 7.369, -4.864], [1.519, 1.561, -4.864], [1.519, 7.369, -4.864], [-1.519, 1.561, -4.864], [-3.038, 4.38, -4.054], [0.0, 10.188, -4.054], [0.0, 4.38, -4.054], [3.038, 4.38, -4.054], [-1.519, 4.423, -3.02], [-4.557, 4.423, -3.02], [1.519, 4.423, -3.02], [4.557, 4.423, -3.02], [-1.519, 7.234, -2.931], [-4.557, 7.234, -2.931], [1.519, 7.234, -2.931], [4.557, 7.234, -2.931], [0.0, 7.276, -1.897], [-3.038, 7.276, -1.897], [3.038, 7.276, -1.897], [0.0, 1.469, -1.897], [-1.519, 4.288, -1.087], [1.519, 10.096, -1.087], [1.519, 4.288, -1.087], [-1.519, 10.096, -1.087], [0.0, 3.079, -1.02], [-3.038, 3.079, -1.02], [3.038, 3.079, -1.02], [0.0, 8.886, -1.02], [0.0, 5.69, -0.913], [-3.038, 5.69, -0.913], [3.038, 5.69, -0.913], [0.0, 11.498, -0.913], [-1.519, 4.504, 0.913], [-4.557, 4.504, 0.913], [1.519, 4.504, 0.913], [4.557, 4.504, 0.913], [-1.519, 7.116, 1.02], [-4.557, 7.116, 1.02], [1.519, 7.116, 1.02], [4.557, 7.116, 1.02], [0.0, 5.907, 1.087], [-3.038, 5.907, 1.087], [3.038, 5.907, 1.087], [0.0, 0.099, 1.087], [-1.519, 2.918, 1.897], [1.519, 8.726, 1.897], [1.519, 2.918, 1.897], [-1.519, 8.726, 1.897], [0.0, 2.961, 2.931], [-3.038, 2.961, 2.931], [3.038, 2.961, 2.931], [0.0, 8.769, 2.931], [0.0, 5.772, 3.02], [-3.038, 5.772, 3.02], [3.038, 5.772, 3.02], [0.0, 11.58, 3.02], [1.519, 5.814, 4.054], [-1.519, 5.814, 4.054], [4.557, 5.814, 4.054], [-4.557, 5.814, 4.054], [0.0, 2.826, 4.864], [3.038, 8.634, 4.864], [-3.038, 8.634, 4.864], [0.0, 8.634, 4.864], [1.519, 1.616, 4.931], [-1.519, 1.616, 4.931], [-1.519, 7.424, 4.931], [1.519, 7.424, 4.931], [1.518, 4.224, 5.033], [-1.519, 4.225, 5.033], [-1.52, 10.032, 5.033], [1.518, 10.032, 5.033], [-3.035, 3.041, 6.853], [-0.002, 8.851, 6.853], [0.002, 3.038, 6.857], [3.035, 3.04, 6.855], [3.039, 5.631, 6.93], [0.0, 5.627, 6.932], [-0.004, 11.442, 6.936], [-3.042, 5.633, 6.934], [-1.522, 4.433, 7.065], [1.52, 4.431, 7.071], [-4.562, 4.435, 7.065], [4.554, 4.432, 7.071], [3.05, 7.244, 7.787], [0.001, 7.244, 7.783], [0.003, 1.438, 7.802], [-3.046, 7.246, 7.795], [1.524, 7.28, 8.788], [-1.517, 1.47, 8.816], [-1.52, 7.276, 8.794], [-4.558, 7.274, 8.823], [-1.519, 4.323, 9.009], [1.525, 4.32, 9.019], [1.512, 10.141, 9.01], [-1.527, 10.141, 9.02], [0.0, 4.332, 10.075], [-3.042, 4.343, 10.067], [3.037, 4.338, 10.1], [-0.005, 10.156, 10.078], [1.516, 7.257, 10.686], [4.551, 7.261, 10.727], [-1.514, 7.245, 10.696], [0.009, 5.996, 10.904], [-4.557, 7.245, 10.739], [3.036, 6.002, 10.939], [3.025, 8.511, 10.948], [-0.003, 8.502, 10.928], [-3.03, 5.988, 10.937], [-0.004, 0.184, 10.958], [-0.004, 2.699, 10.977], [-3.034, 8.494, 10.963], [-4.486, 6.968, 13.647], [-0.832, 5.966, 13.743], [0.216, 8.677, 13.772], [2.784, 4.308, 13.755], [-2.049, 1.927, 13.629], [-1.001, 5.671, 15.403], [2.607, 4.464, 15.438], [0.183, 9.081, 15.415], [1.442, 0.98, 15.329], [-2.198, 2.132, 15.309], [-1.546, 3.881, 15.307], [2.166, 8.512, 15.474], [0.881, 5.044, 15.506], [-1.51, 9.668, 15.588], [2.048, 2.693, 15.714], [-2.768, 6.184, 15.534], [-0.301, 1.515, 15.541], [-5.212, 5.004, 15.261], [-0.361, 7.353, 15.935], [3.289, 6.194, 15.583], [0.52, 9.287, 17.41], [-0.934, 5.329, 17.406], [-2.032, 2.205, 17.393], [2.782, 4.456, 17.392], [-4.541, 6.499, 17.399], [2.266, 8.407, 19.256], [1.051, 4.922, 19.217], [-0.156, 1.438, 19.162], [-1.378, 9.563, 19.152], [-2.599, 6.074, 19.221], [0.567, 8.943, 19.208], [-0.643, 5.47, 19.204], [-1.853, 1.986, 19.19], [2.998, 4.293, 19.221], [-4.3, 6.61, 19.189], [-4.973, 4.917, 19.481], [-0.096, 7.241, 18.919], [-1.312, 3.76, 19.414], [3.547, 6.078, 19.159], [2.331, 2.583, 19.05], [0.217, 8.797, 20.992], [-0.745, 5.787, 21.002], [-2.045, 1.932, 21.011], [2.817, 4.317, 21.015], [-4.438, 6.935, 21.011]]}, "structure_relaxed_in_r2scan": {"lattice_angstrom": [[6.077, 5.808, 0.0], [-6.077, 5.808, 0.0], [-0.736, 2.037, 38.405]], "species": ["O", "O", "O", "O", "O", "O", "O", "O", "O", "O", "Re", "Re", "Re", "Re", "Re", "O", "O", "O", "O", "O", "O", "O", "O", "O", "O", "O", "O", "Ga", "O", "Ga", "Ga", "Ga", "Ga", "Ga", "Ga", "Ga", "O", "O", "O", "O", "O", "O", "O", "O", "Ga", "Ga", "Ga", "Ga", "Ga", "Ga", "Ga", "Ga", "O", "O", "O", "O", "O", "O", "O", "O", "O", "O", "O", "O", "O", "O", "O", "O", "Ga", "Ga", "Ga", "Ga", "Ga", "Ga", "Ga", "Ga", "O", "O", "O", "O", "O", "O", "O", "O", "Ga", "Ga", "Ga", "Ga", "Ga", "Ga", "Ga", "Ga", "O", "O", "O", "O", "O", "O", "O", "O", "O", "O", "O", "O", "O", "O", "O", "O", "Ga", "Ga", "Ga", "Ga", "Ga", "Ga", "Ga", "Ga", "O", "O", "O", "O", "O", "O", "O", "O", "Ga", "Ga", "Ga", "Ga", "Ga", "Ga", "Ga", "Ga", "O", "O", "O", "O", "O", "O", "O", "O", "O", "O", "O", "O", "O", "O", "O", "O", "Ga", "Ga", "Ga", "Ga", "Ga", "Ga", "Ga", "Ga", "O", "O", "O", "O", "O", "O", "O", "O", "Ga", "Ga", "Ga", "Ga", "Ga", "Ga", "Ga", "O", "Ga", "O", "O", "O", "O", "O", "O", "O", "O", "O", "O", "O", "O", "Re", "Re", "Re", "Re", "Re", "O", "O", "O", "O", "O", "O", "O", "O", "O", "O", "O", "O", "O", "O", "O", "O", "O", "O", "O", "O", "Re", "Re", "Re", "Re", "Re", "O", "O", "O", "O", "O", "O", "O", "O", "O", "O"], "cartesian_positions_angstrom": [[-2.081, 10.014, -15.475], [1.516, 8.848, -15.936], [1.655, 3.024, -15.526], [0.378, 5.363, -15.278], [-0.837, 1.893, -15.857], [-1.976, 4.19, -15.606], [2.832, 6.552, -15.616], [-0.833, 7.681, -15.451], [0.417, 11.182, -15.513], [-3.271, 6.515, -15.372], [-3.956, 4.774, -15.461], [-0.279, 3.628, -15.377], [4.568, 6.006, -15.437], [0.945, 7.158, -15.395], [-2.702, 8.286, -15.233], [-3.795, 4.388, -13.825], [4.731, 6.11, -13.763], [1.222, 7.386, -13.755], [-2.652, 8.324, -13.553], [-0.247, 3.305, -13.722], [-1.525, 1.695, -10.955], [1.52, 1.686, -10.975], [1.522, 4.202, -10.956], [-1.525, 4.205, -10.939], [-1.505, 7.49, -10.947], [1.522, 7.499, -10.915], [-1.514, 10.004, -10.946], [-0.002, 2.945, -10.726], [1.512, 10.006, -10.918], [3.044, 2.935, -10.725], [-3.041, 2.946, -10.69], [0.003, 8.746, -10.68], [1.522, 5.843, -10.068], [4.558, 5.852, -10.088], [-1.517, 5.85, -10.068], [-4.559, 5.858, -10.076], [3.045, 5.858, -9.013], [0.002, 5.857, -9.007], [-0.004, 0.062, -9.016], [-3.04, 5.87, -9.012], [0.003, 2.919, -8.822], [3.038, 2.916, -8.82], [-3.036, 2.921, -8.796], [-0.003, 8.726, -8.789], [1.52, 2.95, -7.802], [-1.51, 2.95, -7.792], [-1.529, 8.759, -7.787], [1.521, 8.759, -7.781], [3.04, 5.765, -7.059], [0.002, 5.763, -7.056], [-0.001, 11.575, -7.061], [-3.038, 5.766, -7.058], [1.521, 4.563, -6.948], [-1.517, 4.566, -6.944], [4.556, 4.567, -6.942], [-4.558, 4.57, -6.942], [-4.558, 7.155, -6.863], [4.561, 7.153, -6.861], [1.521, 7.149, -6.859], [-1.523, 7.151, -6.86], [-3.038, 5.972, -5.035], [0.0, 0.165, -5.035], [0.001, 5.972, -5.035], [3.038, 5.972, -5.035], [-3.038, 8.578, -4.931], [0.0, 2.77, -4.931], [0.0, 8.578, -4.931], [3.038, 8.578, -4.931], [-1.519, 7.369, -4.864], [1.519, 1.561, -4.864], [1.519, 7.369, -4.864], [-1.519, 1.561, -4.864], [-3.038, 4.38, -4.054], [0.0, 10.188, -4.054], [0.0, 4.38, -4.054], [3.038, 4.38, -4.054], [-1.519, 4.423, -3.02], [-4.557, 4.423, -3.02], [1.519, 4.423, -3.02], [4.557, 4.423, -3.02], [-1.519, 7.234, -2.931], [-4.557, 7.234, -2.931], [1.519, 7.234, -2.931], [4.557, 7.234, -2.931], [0.0, 7.276, -1.897], [-3.038, 7.276, -1.897], [3.038, 7.276, -1.897], [0.0, 1.469, -1.897], [-1.519, 4.288, -1.087], [1.519, 10.096, -1.087], [1.519, 4.288, -1.087], [-1.519, 10.096, -1.087], [0.0, 3.079, -1.02], [-3.038, 3.079, -1.02], [3.038, 3.079, -1.02], [0.0, 8.886, -1.02], [0.0, 5.69, -0.913], [-3.038, 5.69, -0.913], [3.038, 5.69, -0.913], [0.0, 11.498, -0.913], [-1.519, 4.504, 0.913], [-4.557, 4.504, 0.913], [1.519, 4.504, 0.913], [4.557, 4.504, 0.913], [-1.519, 7.116, 1.02], [-4.557, 7.116, 1.02], [1.519, 7.116, 1.02], [4.557, 7.116, 1.02], [0.0, 5.907, 1.087], [-3.038, 5.907, 1.087], [3.038, 5.907, 1.087], [0.0, 0.099, 1.087], [-1.519, 2.918, 1.897], [1.519, 8.726, 1.897], [1.519, 2.918, 1.897], [-1.519, 8.726, 1.897], [0.0, 2.961, 2.931], [-3.038, 2.961, 2.931], [3.038, 2.961, 2.931], [0.0, 8.769, 2.931], [0.0, 5.772, 3.02], [-3.038, 5.772, 3.02], [3.038, 5.772, 3.02], [0.0, 11.58, 3.02], [1.519, 5.814, 4.054], [-1.519, 5.814, 4.054], [4.557, 5.814, 4.054], [-4.557, 5.814, 4.054], [0.0, 2.826, 4.864], [3.038, 8.634, 4.864], [-3.038, 8.634, 4.864], [0.0, 8.634, 4.864], [1.519, 1.616, 4.931], [-1.519, 1.616, 4.931], [-1.519, 7.424, 4.931], [1.519, 7.424, 4.931], [1.518, 4.222, 5.035], [-1.519, 4.222, 5.035], [-1.52, 10.03, 5.035], [1.518, 10.03, 5.035], [-3.036, 3.043, 6.859], [-0.002, 8.853, 6.859], [0.001, 3.039, 6.863], [3.034, 3.041, 6.861], [3.039, 5.627, 6.941], [-0.0, 5.624, 6.942], [-0.003, 11.438, 6.947], [-3.042, 5.628, 6.944], [-1.52, 4.429, 7.057], [1.52, 4.427, 7.06], [-4.56, 4.431, 7.056], [4.555, 4.429, 7.059], [3.046, 7.243, 7.786], [-0.004, 7.242, 7.782], [0.0, 1.436, 7.8], [-3.049, 7.244, 7.793], [1.521, 7.278, 8.789], [-1.519, 1.47, 8.816], [-1.524, 7.275, 8.796], [-4.561, 7.276, 8.823], [-1.519, 4.324, 9.01], [1.522, 4.321, 9.016], [1.514, 10.145, 9.008], [-1.527, 10.141, 9.014], [0.0, 4.335, 10.073], [-3.041, 4.345, 10.067], [3.036, 4.34, 10.089], [-0.005, 10.156, 10.071], [1.515, 7.256, 10.68], [4.55, 7.258, 10.717], [-1.519, 7.248, 10.69], [0.006, 5.996, 10.911], [-4.558, 7.249, 10.73], [3.033, 6.0, 10.939], [3.025, 8.511, 10.944], [-0.006, 8.5, 10.92], [-3.034, 5.988, 10.944], [-0.006, 0.183, 10.954], [-0.005, 2.701, 10.976], [-3.036, 8.5, 10.962], [-4.49, 6.97, 13.626], [-0.821, 5.972, 13.758], [0.24, 8.74, 13.794], [2.793, 4.379, 13.777], [-2.11, 1.97, 13.632], [-0.999, 5.711, 15.409], [2.614, 4.508, 15.451], [0.188, 9.12, 15.432], [1.442, 1.02, 15.297], [-2.204, 2.174, 15.3], [-1.564, 3.92, 15.322], [2.157, 8.546, 15.521], [0.881, 5.092, 15.535], [-1.514, 9.706, 15.595], [2.028, 2.728, 15.71], [-2.772, 6.234, 15.536], [-0.307, 1.559, 15.52], [-5.22, 5.049, 15.3], [-0.378, 7.395, 15.955], [3.29, 6.244, 15.638], [0.532, 9.337, 17.458], [-0.942, 5.303, 17.44], [-1.991, 2.271, 17.449], [2.795, 4.453, 17.409], [-4.534, 6.482, 17.44], [2.272, 8.342, 19.254], [1.061, 4.854, 19.203], [-0.15, 1.373, 19.179], [-1.373, 9.496, 19.157], [-2.593, 6.0, 19.235], [0.583, 8.829, 19.197], [-0.623, 5.362, 19.22], [-1.832, 1.885, 19.191], [3.015, 4.185, 19.21], [-4.282, 6.493, 19.203], [-4.95, 4.869, 19.544], [-0.064, 7.198, 18.846], [-1.28, 3.72, 19.499], [3.574, 6.038, 19.111], [2.358, 2.535, 19.023], [0.226, 8.767, 20.965], [-0.706, 5.857, 20.951], [-2.063, 1.907, 20.994], [2.826, 4.35, 20.969], [-4.424, 6.973, 20.973]]}}], "notes_on_the_results": {"notes": ["the search could add or remove atoms at the chemical potentials given, as if from a reservoir, and the interface energy includes what that gained; had the two crystals been their only source, with pure elements left over, the same cells would give 1.88 J/m², or less if those elements reacted in turn", "the valence edge is the highest level on the k-mesh, without spin–orbit coupling, so the gap and the hole barrier may be a little over this method's converged values"]}, "run_times": ["structure search with the learned potential PET-MAD (225 atoms): 1,121 s on 16 vCPUs (AMD EPYC).", "r²SCAN relaxation (225 atoms): 497 s on 16 vCPUs (Intel Xeon).", "r²SCAN single point (225 atoms): 2,300 s on 16 vCPUs (Intel Xeon)."]}